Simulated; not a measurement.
{"formula": "Zn3Sb2", "space_group": "P-42_1m", "property": "band gap", "method": {"name": "HSE06, without phonons or spin–orbit coupling, but for the values that name the coupling", "program": "dft", "known_error": "In our tests HSE06 closed several narrow gaps, of up to 0.3 eV, and an optical one of 0.75 eV. A zero can also be false where the real crystal has a lower symmetry."}, "caution": "The crystal's structure or ground state is in some doubt; see the notes after the results.", "structure": {"cell": {"a": 7.021, "c": 4.727}, "sites": [["Zn", "2a", 0, 0, 0], ["Zn", "4e", 0.1341, 0.6341, 0.2406], ["Sb", "4e", 0.2604, 0.7604, 0.7292]], "relaxed_in": "r²SCAN", "starting_structure": "a calculated one from the Open Quantum Materials Database"}, "values": {"band_gap_eV": 0.0, "band_gap_with_spin_orbit_eV": 0.0}, "ground_state": {"method": "r²SCAN", "program": "dft", "energy_above_hull_meV_per_atom": 10, "band_gap_eV": 0.0, "band_gap_with_spin_orbit_eV": 0.0, "magnetic_order": "none"}, "notes_on_the_results": {"notes": ["The valence and conduction bands overlap, by at least 0.03 eV.", "When HSE06 is made self-consistent with spin–orbit coupling, any gap is still under 0.05 eV.", "The remaining notes are on the crystal's structure and ground state.", "Another structure of this formula, one from OQMD in space group C2/m, lies 6 meV per atom below the crystal."]}, "run_times": {"this_property": ["HSE06 single point with band energies (10 atoms, 64 k-points, bands at 4 k-points): 40 s on 16 vCPUs (AMD EPYC).", "HSE06+SOC single point with band energies (10 atoms, 64 k-points, bands at 2 k-points): 2.9 min on 32 vCPUs (AMD EPYC).", "Together these used 1.7 vCPU-hours."]}}